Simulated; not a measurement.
{"formula": "KI", "space_group": "Fm-3m", "property": "the optical frequencies, with the atoms that move in each", "method": {"name": "lattice dynamics at Γ, starting from the crystal as relaxed in HSE06+D3", "program": "our DFT code", "run_in": "HSE06+D3", "as_run": ["Our DFT code calculated the vibrations at Γ by perturbation theory in HSE06+D3, for the relaxed crystal."], "in_general": "The harmonic frequencies at the zone centre of the primitive cell are calculated in the ground state's own method and magnetic order, for a metal or an insulator. They leave out the longitudinal shift, anharmonicity and the rest of the zone, so they can't show that a crystal is stable. Against 15 or more crystals' measurements, r²SCAN's and HSE06's highest frequency was typically 2 or 3% off, more if soft. Our DFT code gives the force constants, or VASP the forces on displaced atoms, from which our own scripts take them. The scripts impose the crystal's symmetry and the acoustic sum rule, and find the modes."}, "notes": ["Our DFT code calculated the vibrations at Γ by perturbation theory in HSE06+D3, for the relaxed crystal."], "values": {"lowest_optical_vibration_at_Γ_in_cm⁻¹": 115, "highest_vibration_at_Γ_without_the_longitudinal_shift_in_cm⁻¹": 115}, "structure": {"cell": {"a": 6.908}, "sites": [["K", "4a", 0, 0, 0], ["I", "4b", 0.5, 0.5, 0.5]], "relaxed_in": "HSE06+D3", "starting_structure": "a measured one from the Crystallography Open Database"}, "notes_on_the_results": {"notes": ["Optical vibrations at Γ in cm⁻¹: 115 (×3). Its kinetic energy is 76% K and 24% I. In a polar crystal these are the transverse frequencies.", "Each element's frequency in cm⁻¹, if one of its atoms moved in every primitive cell, all in step, with the other atoms held, as a root mean square over sites and directions: K 101 and I 56. The root mean square of all the frequencies at Γ, with the three acoustic ones as zero, is 82 cm⁻¹."]}, "run_times": {"this_calculation": ["Our DFT code, HSE06+D3 DFPT Γ-point phonons with their ground state (2 atoms, 5×5×5 k-mesh): 61 s on 16 vCPUs (Intel Xeon)."]}}